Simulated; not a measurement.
{"formula": "Rh2Zn2Al7", "space_group": "C2/m", "property": "electric field gradients and quadrupole couplings", "method": {"name": "r²SCAN", "program": "dft", "known_error": "In our tests on 74 crystals, 83 quadrupole couplings of various elements lay typically 10% from the measured ones, and within 25% four times in five, though small ones can be far off."}, "notes": ["The gradients are for atoms at rest. Vzz is the tensor's principal value of largest size. A coupling is the size of eQVzz/h, for the isotope's tabulated quadrupole moment Q (Stone, IAEA, INDC(NDS)-0833, 2021). A site's number counts its element's sites in the structure's order."], "caution": "Some of these results are doubtful; see the notes after them.", "structure": {"cell": {"a": 6.355, "b": 7.548, "c": 7.021, "beta": 104.11}, "sites": [["Rh", "4i", 0.3841, 0, 0.6654], ["Zn", "4g", 0, 0.3106, 0], ["Al", "2c", 0, 0, 0.5], ["Al", "4i", 0.1331, 0, 0.8904], ["Al", "8j", 0.2187, 0.3153, 0.6785]], "relaxed_in": "r²SCAN", "starting_structure": "a calculated one from the Alexandria database"}, "values": {"sites": {"Rh": {"Vzz_1e21_V_per_m2": 2.32, "asymmetry": 0.29}, "Zn": {"Vzz_1e21_V_per_m2": 3.64, "asymmetry": 0.54, "isotope": "67Zn", "quadrupole_coupling_size_MHz": 10.8, "highest_NQR_line_MHz": 3.07}, "Al1": {"Vzz_1e21_V_per_m2": -3.62, "asymmetry": 0.49, "Vzz_axis": "towards a neighbouring Rh", "isotope": "27Al", "quadrupole_coupling_size_MHz": 12.8, "highest_NQR_line_MHz": 3.69}, "Al2": {"Vzz_1e21_V_per_m2": -2.31, "asymmetry": 0.26, "Vzz_axis": "along its bonds to Al and Rh", "isotope": "27Al", "quadrupole_coupling_size_MHz": 8.19, "highest_NQR_line_MHz": 2.43}, "Al3": {"Vzz_1e21_V_per_m2": -2.94, "asymmetry": 0.21, "Vzz_axis": "at 20° to its shortest bond (to Rh)", "isotope": "27Al", "quadrupole_coupling_size_MHz": 10.4, "highest_NQR_line_MHz": 3.1}}}, "ground_state": {"method": "r²SCAN", "program": "dft", "energy_above_hull_meV_per_atom": 57, "magnetic_order": "none"}, "notes_on_the_results": {"notes": ["By Löwdin's projections, Al1's p orbital along the axis of Vzz holds 0.83 electrons, and the two across it 0.69 each on average; Al2's p orbital along the axis of Vzz holds 0.86 electrons, and the two across it 0.83 each on average; Al3's p orbital along the axis of Vzz holds 0.85 electrons, and the two across it 0.70 each on average. These counts move charge from anions to cations, so they compare only between sites with like neighbours, and to about 0.03 electron. In our tests an imbalance of under 0.2 electron followed the gradient poorly.", "At Rh and Zn, a coarser mesh of k-points may change the gradient by up to a quarter, or by 0.04 × 10²¹ V/m² where it is small."]}, "run_times": {"this_property": ["r²SCAN single point with electric field gradients, 2 runs (11 atoms): 10 s (600 k-points) and 15 s (1,200 k-points) on 16 vCPUs (AMD EPYC).", "r²SCAN single point (11 atoms, 600 k-points): 9 s on 16 vCPUs (AMD EPYC).", "Together these used 9.1 vCPU-minutes."]}}